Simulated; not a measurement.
{"formula": "Ag2PbNpI8", "space_group": "P-1", "property": "electric field gradients and quadrupole couplings", "method": {"name": "r²SCAN+U (U = 1 eV on Np)", "program": "dft", "known_error": "In our tests on 74 crystals, none a known magnet or with a U, 83 quadrupole couplings lay typically 10% from the measured ones, but small ones can be far off, and in four salts with nearly degenerate d orbitals Fe's Mössbauer splittings were mostly 1.6 to 3 times too large."}, "notes": ["The gradients are for atoms at rest. Vzz is the tensor's principal value of largest size. A coupling is the size of eQVzz/h, for the isotope's tabulated quadrupole moment Q (Stone, IAEA, INDC(NDS)-0833, 2021). A site's number counts its element's sites in the structure's order.", "Spin–orbit coupling is left out, which can move the gradients at and beside Pb, Np and I. In our tests it moved some heavy elements' by next to nothing, and Bi's in Bi₂Se₃ by over half.", "We haven't compared a gradient at Pb with measurement, so the known error doesn't cover it.", "The gradients are those of the magnetic state, whose order, uneven filling of the orbitals or slight distortion can give a site a gradient or an asymmetry that the structure's symmetry forbids. Where it makes a site's atoms differ, the largest is given. An NQR line leaves out the hyperfine field of that order, which would split it.", "The remaining notes are on the crystal's structure and ground state.", "The ground state's moments on neptunium are the spins alone, without the orbital moments that spin–orbit coupling brings. The real moments on neptunium, and their order, may be quite different, or they may vanish.", "r²SCAN+U can choose the wrong magnetic order, or give one to a crystal that really has none."], "caution": "Some of these results are doubtful; see the notes after them.", "structure": {"cell": {"a": 7.56, "b": 7.758, "c": 9.25, "alpha": 71.11, "beta": 89.86, "gamma": 79.89}, "sites": [["Ag", "2i", 0.4726, 0.3561, 0.1574], ["Pb", "1a", 0, 0, 0], ["Np", "1b", 0, 0, 0.5], ["I", "2i", 0.1056, 0.2571, 0.1957], ["I", "2i", 0.1267, 0.2314, 0.6698], ["I", "2i", 0.3644, 0.7615, 0.5448], ["I", "2i", 0.397, 0.7522, 0.0877]], "relaxed_in": "r²SCAN+U (U = 1 eV on Np)", "starting_structure": "a calculated one from the Alexandria database"}, "values": {"sites": {"Ag": {"Vzz_1e21_V_per_m2": 4.96, "asymmetry": 0.87}, "Pb": {"Vzz_1e21_V_per_m2": -12.6, "asymmetry": 0.86}, "Np": {"Vzz_1e21_V_per_m2": null}, "I1": {"Vzz_1e21_V_per_m2": -20.2, "asymmetry": 0.25, "Vzz_axis": "at 64° to its shortest bond (to Ag)", "isotope": "127I", "quadrupole_coupling_size_MHz": 337, "highest_NQR_line_MHz": 99.8}, "I2": {"Vzz_1e21_V_per_m2": -21.8, "asymmetry": 0.43, "Vzz_axis": "at 90° to its shortest bond (to Np)", "isotope": "127I", "quadrupole_coupling_size_MHz": 363, "highest_NQR_line_MHz": 105}, "I3": {"Vzz_1e21_V_per_m2": 22.0, "asymmetry": 0.86, "Vzz_axis": "at 32° to its shortest bond (to Ag)", "isotope": "127I", "quadrupole_coupling_size_MHz": 366, "highest_NQR_line_MHz": 99.1}, "I4": {"Vzz_1e21_V_per_m2": 26.4, "asymmetry": 0.38, "Vzz_axis": "at 40° to its shortest bond (to Ag)", "isotope": "127I", "quadrupole_coupling_size_MHz": 439, "highest_NQR_line_MHz": 128}}}, "ground_state": {"method": "r²SCAN+U", "program": "dft", "energy_above_hull_meV_per_atom": 34, "magnetic_order": "antiferromagnetic"}, "notes_on_the_results": {"notes": ["In 10²¹ V/m², Vzz comes out as +11.1 (asymmetry 0.29) at Np. That isn't given as a value, since the f shell may be partly filled, and this calculation can't be relied on for which of its orbitals are filled.", "By Löwdin's projections, I2's p orbital along the axis of Vzz holds 1.85 electrons, and the two across it 1.68 each on average; I3's p orbital along the axis of Vzz holds 1.65 electrons, and the two across it 1.80 each on average; I4's p orbital along the axis of Vzz holds 1.69 electrons, and the two across it 1.86 each on average. These counts move charge from anions to cations, so they compare only between sites with like neighbours, and to about 0.03 electron. In our tests an imbalance of under 0.2 electron followed the gradient poorly.", "Where the asymmetry is near 1, Vzz's sign and axis say little.", "The remaining notes are on the crystal's structure and ground state.", "The spins lie 7.6 Å or more apart and hardly couple, so they would be paramagnetic at all but the lowest temperatures.", "The electrons with a U may settle in several states, and this is the lowest that a search found in this cell.", "The ground state's band edges weren't searched for again with spin–orbit coupling, so its gap with that may be too wide."]}, "run_times": {"this_property": ["r²SCAN+U single point with electric field gradients (24 atoms, 48 k-points, spin-polarised): 4.0 min on 16 vCPUs (Intel Xeon).", "r²SCAN+U single point (24 atoms, 48 k-points, spin-polarised): 7.8 min on 16 vCPUs (Intel Xeon).", "Together these used 3.1 vCPU-hours."]}}